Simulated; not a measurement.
{"subject": "A step of wet etching: the Si–O bond of SiF₃–OHf(OH)₃, attacked in water by F⁻, with 3 further water molecules", "context": "The cluster is a free molecule that stands for one site of a silicate of Hf, with no lattice to hold it. A metal starts with at most four neighbours here, fewer than it has in many solids, and so may react far more easily than its film. Its levels include its uptake of water, which is taken to be fast, so they aren't like for like with a nonmetal's. It can take up only the case's own few waters, which it shares with any second metal, so it may still have too few. The etchant is met in ammonium fluoride and buffered HF. Clusters and etchants are crossed systematically, so this needn't be a workable etch, and one step's rate isn't a film's etch rate.", "cluster_smiles": "[OH][Hf]([OH])([OH])[O:2][Si:1](F)(F)F", "etchant_smiles": "[F-:3]", "numbered_atoms": "1 is the centre, 2 leaves it, and 3 or an atom like it attacks. Protons on N, O, S and halogens are free to move, so the names are of the starting forms.", "total_charge": -1, "method": {"search": "A learned potential (OrbMol-v2), with a correction for the solvent that we fitted to DFT, searched at random for the complexes, intermediates and saddles, with protons passing directly or by way of the other molecules. It kept only paths on which the named etchant breaks the named bond, though a water may bind the centre too, and which leave the cluster's other bonds whole. So an attack by another of the molecules, on another bond or on a capping group may be faster. It also left out structures with a further bridge to a metal, which can be much lower. Most of that search ran on a quicker network that we taught to copy the potential, which then refined the lowest. A second search tried more of the waters on each metal, and other ways of sharing them and their protons, at the minima and saddles of the likelier paths, and a third did so again at those that then seemed to decide the barrier. DFT converged those that seemed clearly lower, and ωB97M-V chose among them. B3LYP-D4 binds each of a metal's ligands about 10 kJ/mol more weakly than ωB97M-V. That, and its liking for H₃O⁺, were then allowed for in choosing those forms, the paths and the side wells. All structures are closed shells, so no path by way of radicals, or of the solid's own electrons and holes, was searched.", "structures_and_vibrations": "B3LYP-D4 in PySCF, in a C-PCM continuum of water with SMD's radii (but at least 2 Å for metals), then converged the lowest candidates, followed each saddle downhill to both its ends by relaxations in short steps, and gave the vibrations, by differences of its forces. Its basis is def2-SVP on H to F, and def2-TZVP on heavier atoms without the main groups' f functions, with diffuse functions on N, chalcogens and halogens. Every structure, vibration and energy here is from DFT or beyond. ", "energies": "Final energies are single points by PySCF, in the def2-TZVPD basis with density fitting, in SMD's continuum of water at 25 °C, with SMD18's radii for Br and I and at least 2 Å for each metal. Elements past Kr have def2's scalar-relativistic core potentials, and there is no other relativity, no spin–orbit coupling and no counterpoise correction. The second continuum is C-PCM, with 1.2 times the van der Waals radii (1.32 Å for H, and at least 2.4 Å for metals) and no surface tensions. The values in a vacuum are on the same structures. There most ions with two or more negative charges don't bind their last electrons, which only the basis holds in. CCSD(T) is a composite estimate of its basis limit in a vacuum, with ωB97M-V's solvation energy added: Hartree–Fock in quadruple zeta, MP2's correlation extrapolated from triple and quadruple zeta (both by PySCF), and Psi4's DLPNO-CCSD(T) less its local MP2 in triple zeta, with its normal cut-offs, but for a tight one on pairs and looser ones on triples. The bases are jun-cc-pV(n+d)Z for H, B to F and Al to Cl, cc-pwCVnZ for the d block, and aug-cc-pwCVnZ less its highest diffuse shell for the heavier p block, with core potentials from Cu on. The d block's outer cores and the heavier p block's d shells are correlated, and other cores are frozen. On 14 small reactions of ours, the local approximation was 0.014 eV (0.6% of their mean size) from canonical CCSD(T) on average, and at most 0.04 eV (3%), and bound every complex a little too weakly.", "charges_and_bond_orders": "Charges, Wiberg's bond orders (both in intrinsic atomic orbitals) and frontier levels are ωB97M-V's in SMD. Atoms are numbered by their lines in that point's own structure, and angles are in degrees.", "free_energies": "A free energy adds to each method's energy the zero-point and thermal terms of a rigid rotor and harmonic oscillator, with Grimme's free-rotor entropy for soft modes, at 1 mol/L. Each state is the lowest arrangement that was found for it, with no symmetry number or entropy of conformers, so values are for one bond. Changes of conformer and of hydrogen bonds, the moves of protons away from an intermediate's centre or within the reactants' and products' complexes, and a metal's uptake of water are all taken to be fast.", "barriers_and_rates": "The barrier is the largest rise in free energy along the path, from the separate reactants, their complex, or any intermediate that is reached before that rise's top. B3LYP-D4, with estimated thermal terms, judges which minima off the path are so reached. But where such a minimum seemed deep enough to raise the barrier, and its way in lay within about 30 kJ/mol of that top, ωB97M-V at 25 °C settles it for all methods. Every method's barrier is along the path that is lowest by ωB97M-V, which needn't be its own lowest. Rates are Eyring's, with no tunnelling or recrossing. The continuum is that of pure water at 25 °C at every temperature, which is a rough stand-in for a hot or concentrated bath, and its own entropy is counted in the energy. Bringing molecules together costs a gas's entropy here, so a barrier from the separate reactants probably grows too fast with temperature, by roughly 15 kJ/mol in 100 K, and these rates give no reliable activation energy."}, "known_errors": "These calculations missed their check against measurements, in every method. On 31 measured rates of molecules in water, ωB97M-V's barriers are 13 kJ/mol (17%) off on average, which is over a hundredfold in rate. It orders 49 of 53 clearly different pairs of molecules' rates rightly, but its differences are about as far off as the measured ones are large. Against 19 etch rates of Si, Ge and their compounds, each taken as one site's barrier, it's 27 kJ/mol (30%) off, and orders only 16 of 21 clear pairs rightly, so it doesn't predict selectivities. Its 22 activation energies are 30 kJ/mol (51%) too low on average. No molecule tested an oxidation, fluoride's attack on Si, or any bond of Si or Ge but Si–O, and nothing tested HfO₂, ZrO₂, a low-k film or any III–V compound but AlN. For Si–O bonds, ωB97M-V's barriers are 13 kJ/mol (19%) too high on average for four methylsiloxanes with H₃O⁺ and OH⁻, but 30 (30%) too low against six etch rates of silica. In our own tests, three new searches in place of the one, with an earlier and less thorough way of following them up, moved 102 barriers by 4 kJ/mol (6%) on average, 13 of them by over 10, and by at most 26. Converging and vibrating the structures again in a triple-zeta basis on every atom moved 21 smaller cases' barriers by 1.2 kJ/mol (1.4%) on average, and by at most 4. The forces leave out the grid's response. Adding it, on a finer grid, moved 34 structures' free energies by 0.3 kJ/mol on average (0.4% of a typical barrier), and by at most 3.", "separate_reactants": {"about": "The zero of every level is the cluster alone at 1 mol/L, and the etchant together with its waters at 1 mol/L, each in the continuum. Its metal has taken up no more water there, so the other levels include any that it then binds.", "cluster": {"centre": "Si6", "centre's_charge": 2.12, "centre's_neighbours": [{"atoms": "Si6–O5", "group": "O(Hf), which leaves", "length_ang": 1.564, "bond_order": 0.89, "charge": -0.98, "hydrogen_bonds_accepted": 0}, {"atoms": "Si6–F7", "group": "F", "length_ang": 1.594, "bond_order": 0.64, "charge": -0.58, "hydrogen_bonds_accepted": 0, "angle_from_the_leaving_atom": 113}, {"atoms": "Si6–F8", "group": "F", "length_ang": 1.594, "bond_order": 0.64, "charge": -0.58, "hydrogen_bonds_accepted": 0, "angle_from_the_leaving_atom": 113}, {"atoms": "Si6–F9", "group": "F", "length_ang": 1.594, "bond_order": 0.64, "charge": -0.58, "hydrogen_bonds_accepted": 0, "angle_from_the_leaving_atom": 113}], "highest_filled_eV": -11.536, "lowest_empty_eV": 0.482, "imaginary_modes_counted_as_real_per_cm": ["28i"]}, "etchant_with_its_waters": {"molecules": "F⁻ + 3 H₂O", "highest_filled_eV": -11.043, "imaginary_modes_counted_as_real_per_cm": ["44i"]}}, "mechanism": "associative: the centre takes a new group, and the bond breaks afterwards", "lowest_path_found": [{"point": "the reactants' complex", "molecules": "HfSiH₇O₆F₃ + F⁻ + H₂O", "free_energy_at_25_C_kJ_per_mol": {"ωB97M-V": -43.8, "PBE0-D3(BJ)": -29.8, "r²SCAN-D4": -46.8, "LC-ωPBE-D3(BJ)": -37.0, "ωB97M-V in C-PCM": -77.9}, "energy_without_thermal_terms_by_ωB97M-V_kJ_per_mol": -125.1, "centre": "Si6", "centre's_charge": 2.08, "centre's_neighbours": [{"atoms": "Si6–O5", "group": "O(Hf), which leaves", "length_ang": 1.556, "bond_order": 0.94, "charge": -1.0, "hydrogen_bonds_accepted": 0}, {"atoms": "Si6–F7", "group": "F", "length_ang": 1.599, "bond_order": 0.63, "charge": -0.58, "hydrogen_bonds_accepted": 0, "angle_from_the_leaving_atom": 115}, {"atoms": "Si6–F8", "group": "F", "length_ang": 1.598, "bond_order": 0.63, "charge": -0.58, "hydrogen_bonds_accepted": 0, "angle_from_the_leaving_atom": 115}, {"atoms": "Si6–F9", "group": "F", "length_ang": 1.604, "bond_order": 0.63, "charge": -0.58, "hydrogen_bonds_accepted": 0, "angle_from_the_leaving_atom": 113}]}, {"point": "saddle 1", "what": "Between the two ends of its descents, Si6–F10 forms.", "unstable_mode_per_cm": "109i", "that_mode_mostly_changes": ["Si6–F10"], "free_energy_at_25_C_kJ_per_mol": {"ωB97M-V": -36.6, "PBE0-D3(BJ)": -17.1, "r²SCAN-D4": -37.9, "LC-ωPBE-D3(BJ)": -25.1, "ωB97M-V in C-PCM": -69.8}, "energy_without_thermal_terms_by_ωB97M-V_kJ_per_mol": -124.1, "centre": "Si6", "centre's_charge": 2.04, "centre's_neighbours": [{"atoms": "Si6–O5", "group": "O(Hf), which leaves", "length_ang": 1.572, "bond_order": 0.89, "charge": -0.99, "hydrogen_bonds_accepted": 0}, {"atoms": "Si6–F7", "group": "F", "length_ang": 1.606, "bond_order": 0.62, "charge": -0.59, "hydrogen_bonds_accepted": 0, "angle_from_the_leaving_atom": 120}, {"atoms": "Si6–F8", "group": "F", "length_ang": 1.637, "bond_order": 0.58, "charge": -0.61, "hydrogen_bonds_accepted": 0, "angle_from_the_leaving_atom": 105}, {"atoms": "Si6–F9", "group": "F", "length_ang": 1.606, "bond_order": 0.62, "charge": -0.58, "hydrogen_bonds_accepted": 0, "angle_from_the_leaving_atom": 120}, {"atoms": "Si6–F10", "group": "F", "length_ang": 2.34, "bond_order": 0.17, "charge": -0.66, "hydrogen_bonds_accepted": 2, "angle_from_the_leaving_atom": 84}]}, {"point": "intermediate 1", "what": "an adduct", "molecules": "HfSiH₇O₆F₄⁻ + H₂O", "free_energy_at_25_C_kJ_per_mol": {"ωB97M-V": -61.1, "PBE0-D3(BJ)": -38.7, "r²SCAN-D4": -58.8, "LC-ωPBE-D3(BJ)": -48.2, "ωB97M-V in C-PCM": -93.0}, "energy_without_thermal_terms_by_ωB97M-V_kJ_per_mol": -154.9, "centre": "Si6", "centre's_charge": 2.01, "centre's_neighbours": [{"atoms": "Si6–O5", "group": "O(Hf), which leaves", "length_ang": 1.613, "bond_order": 0.79, "charge": -0.98, "hydrogen_bonds_accepted": 0}, {"atoms": "Si6–F7", "group": "F", "length_ang": 1.641, "bond_order": 0.58, "charge": -0.61, "hydrogen_bonds_accepted": 0, "angle_from_the_leaving_atom": 122}, {"atoms": "Si6–F8", "group": "F", "length_ang": 1.745, "bond_order": 0.47, "charge": -0.63, "hydrogen_bonds_accepted": 1, "angle_from_the_leaving_atom": 93}, {"atoms": "Si6–F9", "group": "F", "length_ang": 1.724, "bond_order": 0.49, "charge": -0.63, "hydrogen_bonds_accepted": 1, "angle_from_the_leaving_atom": 94}, {"atoms": "Si6–F10", "group": "F", "length_ang": 1.637, "bond_order": 0.59, "charge": -0.61, "hydrogen_bonds_accepted": 0, "angle_from_the_leaving_atom": 121}]}, {"point": "saddle 2", "what": "Between the two ends of its descents, H19 moves from O13 to O12 and H20 moves from O12 to O5.", "unstable_mode_per_cm": "802i", "that_mode_mostly_changes": ["O5–H20", "O12–H20", "O13–H19"], "free_energy_at_25_C_kJ_per_mol": {"ωB97M-V": -18.5, "PBE0-D3(BJ)": -3.9, "r²SCAN-D4": -28.3, "LC-ωPBE-D3(BJ)": -12.5, "ωB97M-V in C-PCM": -48.1}, "energy_without_thermal_terms_by_ωB97M-V_kJ_per_mol": -96.1, "centre": "Si6", "centre's_charge": 2.03, "centre's_neighbours": [{"atoms": "Si6–O5", "group": "O(Hf), which leaves", "length_ang": 1.639, "bond_order": 0.73, "charge": -0.95, "hydrogen_bonds_accepted": 1}, {"atoms": "Si6–F7", "group": "F", "length_ang": 1.696, "bond_order": 0.52, "charge": -0.65, "hydrogen_bonds_accepted": 0, "angle_from_the_leaving_atom": 94}, {"atoms": "Si6–F8", "group": "F", "length_ang": 1.737, "bond_order": 0.47, "charge": -0.62, "hydrogen_bonds_accepted": 1, "angle_from_the_leaving_atom": 93}, {"atoms": "Si6–F9", "group": "F", "length_ang": 1.642, "bond_order": 0.59, "charge": -0.61, "hydrogen_bonds_accepted": 0, "angle_from_the_leaving_atom": 120}, {"atoms": "Si6–F10", "group": "F", "length_ang": 1.638, "bond_order": 0.59, "charge": -0.6, "hydrogen_bonds_accepted": 0, "angle_from_the_leaving_atom": 121}], "other_changing_bonds": [{"atoms": "O5–H20", "length_ang": 1.278, "bond_order": 0.35}, {"atoms": "O12–H19", "length_ang": 1.093, "bond_order": 0.55}, {"atoms": "O12–H20", "length_ang": 1.155, "bond_order": 0.47}, {"atoms": "O13–H19", "length_ang": 1.38, "bond_order": 0.28}]}, {"point": "intermediate 2", "what": "an adduct", "molecules": "HfSiH₇O₆F₄⁻ + H₂O", "free_energy_at_25_C_kJ_per_mol": {"ωB97M-V": -39.1, "PBE0-D3(BJ)": -18.9, "r²SCAN-D4": -39.4, "LC-ωPBE-D3(BJ)": -27.2, "ωB97M-V in C-PCM": -68.9}, "energy_without_thermal_terms_by_ωB97M-V_kJ_per_mol": -129.6, "centre": "Si6", "centre's_charge": 2.05, "centre's_neighbours": [{"atoms": "Si6–O5", "group": "OH(Hf), which leaves", "length_ang": 1.668, "bond_order": 0.68, "charge": -0.86, "hydrogen_bonds_accepted": 0}, {"atoms": "Si6–F7", "group": "F", "length_ang": 1.633, "bond_order": 0.6, "charge": -0.6, "hydrogen_bonds_accepted": 0, "angle_from_the_leaving_atom": 121}, {"atoms": "Si6–F8", "group": "F", "length_ang": 1.71, "bond_order": 0.49, "charge": -0.61, "hydrogen_bonds_accepted": 1, "angle_from_the_leaving_atom": 90}, {"atoms": "Si6–F9", "group": "F", "length_ang": 1.686, "bond_order": 0.53, "charge": -0.64, "hydrogen_bonds_accepted": 0, "angle_from_the_leaving_atom": 92}, {"atoms": "Si6–F10", "group": "F", "length_ang": 1.634, "bond_order": 0.6, "charge": -0.6, "hydrogen_bonds_accepted": 0, "angle_from_the_leaving_atom": 121}]}, {"point": "saddle 3", "what": "Between the two ends of its descents, Si6–O12 forms and H14 moves from O12 to O13.", "unstable_mode_per_cm": "86i", "that_mode_mostly_changes": ["Si6–O12"], "free_energy_at_25_C_kJ_per_mol": {"ωB97M-V": -22.4, "PBE0-D3(BJ)": 1.7, "r²SCAN-D4": -20.5, "LC-ωPBE-D3(BJ)": -8.9, "ωB97M-V in C-PCM": -48.5}, "energy_without_thermal_terms_by_ωB97M-V_kJ_per_mol": -113.0, "centre": "Si6", "centre's_charge": 2.04, "centre's_neighbours": [{"atoms": "Si6–O5", "group": "OH(Hf), which leaves", "length_ang": 1.706, "bond_order": 0.62, "charge": -0.84, "hydrogen_bonds_accepted": 0}, {"atoms": "Si6–F7", "group": "F", "length_ang": 1.678, "bond_order": 0.54, "charge": -0.63, "hydrogen_bonds_accepted": 0, "angle_from_the_leaving_atom": 89}, {"atoms": "Si6–F8", "group": "F", "length_ang": 1.629, "bond_order": 0.59, "charge": -0.61, "hydrogen_bonds_accepted": 0, "angle_from_the_leaving_atom": 109}, {"atoms": "Si6–F9", "group": "F", "length_ang": 1.641, "bond_order": 0.59, "charge": -0.6, "hydrogen_bonds_accepted": 0, "angle_from_the_leaving_atom": 145}, {"atoms": "Si6–F10", "group": "F", "length_ang": 1.692, "bond_order": 0.51, "charge": -0.6, "hydrogen_bonds_accepted": 1, "angle_from_the_leaving_atom": 88}, {"atoms": "Si6–O12", "group": "OH₂", "length_ang": 2.961, "bond_order": 0.06, "charge": -0.82, "hydrogen_bonds_accepted": 0, "angle_from_the_leaving_atom": 73}]}, {"point": "intermediate 3", "what": "an adduct", "molecules": "HfSiH₉O₇F₄⁻", "free_energy_at_25_C_kJ_per_mol": {"ωB97M-V": -66.8, "PBE0-D3(BJ)": -41.8, "r²SCAN-D4": -64.6, "LC-ωPBE-D3(BJ)": -57.9, "ωB97M-V in C-PCM": -93.8}, "energy_without_thermal_terms_by_ωB97M-V_kJ_per_mol": -162.6, "centre": "Si6", "centre's_charge": 1.97, "centre's_neighbours": [{"atoms": "Si6–O5", "group": "OH(Hf), which leaves", "length_ang": 1.848, "bond_order": 0.45, "charge": -0.83, "hydrogen_bonds_accepted": 0}, {"atoms": "Si6–F7", "group": "F", "length_ang": 1.703, "bond_order": 0.51, "charge": -0.66, "hydrogen_bonds_accepted": 0, "angle_from_the_leaving_atom": 90}, {"atoms": "Si6–F8", "group": "F", "length_ang": 1.696, "bond_order": 0.52, "charge": -0.65, "hydrogen_bonds_accepted": 0, "angle_from_the_leaving_atom": 177}, {"atoms": "Si6–F9", "group": "F", "length_ang": 1.734, "bond_order": 0.46, "charge": -0.61, "hydrogen_bonds_accepted": 1, "angle_from_the_leaving_atom": 89}, {"atoms": "Si6–F10", "group": "F", "length_ang": 1.705, "bond_order": 0.51, "charge": -0.65, "hydrogen_bonds_accepted": 0, "angle_from_the_leaving_atom": 87}, {"atoms": "Si6–O12", "group": "OH", "length_ang": 1.761, "bond_order": 0.54, "charge": -0.88, "hydrogen_bonds_accepted": 1, "angle_from_the_leaving_atom": 90}], "imaginary_modes_counted_as_real_per_cm": ["63i"]}, {"point": "saddle 4", "what": "Between the two ends of its descents, Si6–O5 breaks.", "unstable_mode_per_cm": "77i", "that_mode_mostly_changes": ["O5–Si6"], "free_energy_at_25_C_kJ_per_mol": {"ωB97M-V": -30.4, "PBE0-D3(BJ)": -5.3, "r²SCAN-D4": -27.6, "LC-ωPBE-D3(BJ)": -16.4, "ωB97M-V in C-PCM": -60.8}, "energy_without_thermal_terms_by_ωB97M-V_kJ_per_mol": -119.7, "centre": "Si6", "centre's_charge": 2.03, "centre's_neighbours": [{"atoms": "Si6–O5", "group": "OH(Hf), which leaves", "length_ang": 2.91, "bond_order": 0.07, "charge": -0.9, "hydrogen_bonds_accepted": 0}, {"atoms": "Si6–F7", "group": "F", "length_ang": 1.702, "bond_order": 0.49, "charge": -0.6, "hydrogen_bonds_accepted": 1, "angle_from_the_leaving_atom": 84}, {"atoms": "Si6–F8", "group": "F", "length_ang": 1.649, "bond_order": 0.58, "charge": -0.61, "hydrogen_bonds_accepted": 0, "angle_from_the_leaving_atom": 70}, {"atoms": "Si6–F9", "group": "F", "length_ang": 1.632, "bond_order": 0.59, "charge": -0.61, "hydrogen_bonds_accepted": 0, "angle_from_the_leaving_atom": 174}, {"atoms": "Si6–F10", "group": "F", "length_ang": 1.683, "bond_order": 0.54, "charge": -0.64, "hydrogen_bonds_accepted": 0, "angle_from_the_leaving_atom": 87}, {"atoms": "Si6–O12", "group": "OH", "length_ang": 1.688, "bond_order": 0.66, "charge": -0.88, "hydrogen_bonds_accepted": 1, "angle_from_the_leaving_atom": 76}]}, {"point": "the products' complex", "molecules": "HfH₈O₆ + SiHOF₄⁻", "free_energy_at_25_C_kJ_per_mol": {"ωB97M-V": -48.4, "PBE0-D3(BJ)": -28.4, "r²SCAN-D4": -47.6, "LC-ωPBE-D3(BJ)": -37.7, "ωB97M-V in C-PCM": -78.0}, "energy_without_thermal_terms_by_ωB97M-V_kJ_per_mol": -133.8, "centre": "Si6", "centre's_charge": 2.04, "centre's_neighbours": [{"atoms": "Si6–O5", "group": "OH(Hf), which leaves", "length_ang": 5.889, "bond_order": 0, "charge": -0.9, "hydrogen_bonds_accepted": 0}, {"atoms": "Si6–F7", "group": "F", "length_ang": 1.685, "bond_order": 0.53, "charge": -0.65, "hydrogen_bonds_accepted": 0}, {"atoms": "Si6–F8", "group": "F", "length_ang": 1.734, "bond_order": 0.47, "charge": -0.62, "hydrogen_bonds_accepted": 1}, {"atoms": "Si6–F9", "group": "F", "length_ang": 1.639, "bond_order": 0.59, "charge": -0.61, "hydrogen_bonds_accepted": 0}, {"atoms": "Si6–F10", "group": "F", "length_ang": 1.636, "bond_order": 0.59, "charge": -0.6, "hydrogen_bonds_accepted": 0}, {"atoms": "Si6–O12", "group": "OH", "length_ang": 1.647, "bond_order": 0.74, "charge": -0.93, "hydrogen_bonds_accepted": 1}]}], "barrier": {"at_25_C_kJ_per_mol": {"ωB97M-V": 42.7, "PBE0-D3(BJ)": 40.4, "r²SCAN-D4": 38.3, "LC-ωPBE-D3(BJ)": 41.6, "ωB97M-V in C-PCM": 44.9}, "range_over_the_methods_kJ_per_mol": 6.6, "that_range_as_percent_of_ωB97M-V's_barrier": 15, "by_ωB97M-V_it_runs": "from intermediate 1 to saddle 2", "its_parts_by_ωB97M-V_kJ_per_mol": {"energy_in_a_vacuum": 61.3, "the_continuum": -2.5, "zero_point_energy": -17.6, "thermal_enthalpy": -2.3, "minus_T_times_entropy": 3.8}, "the_same_rise_by_the_structures'_B3LYP-D4_kJ_per_mol": 39.0}, "rates": [{"celsius": 25, "barrier_by_ωB97M-V_kJ_per_mol": 42.7, "log10_of_the_rate_per_second_with_1_mol_per_L_of_etchant": {"ωB97M-V": 5.3, "PBE0-D3(BJ)": 5.7, "r²SCAN-D4": 6.1, "LC-ωPBE-D3(BJ)": 5.5, "ωB97M-V in C-PCM": 4.9}}, {"celsius": 80, "barrier_by_ωB97M-V_kJ_per_mol": 43.5, "log10_of_the_rate_per_second_with_1_mol_per_L_of_etchant": {"ωB97M-V": 6.4, "PBE0-D3(BJ)": 6.8, "r²SCAN-D4": 7.1, "LC-ωPBE-D3(BJ)": 6.8, "ωB97M-V in C-PCM": 6.1}}], "another_path": {"mechanism": "associative: the centre takes a new group, and the bond breaks afterwards", "points": ["the reactants' complex", {"point": "saddle 5", "what": "Between the two ends of its descents, Si6–O12 forms and H20 moves from O12 to O13.", "unstable_mode_per_cm": "169i", "that_mode_mostly_changes": ["Si6–O12"], "free_energy_at_25_C_kJ_per_mol": {"ωB97M-V": -15.2, "PBE0-D3(BJ)": 2.0, "r²SCAN-D4": -15.8, "LC-ωPBE-D3(BJ)": -7.1, "ωB97M-V in C-PCM": -48.8}, "energy_without_thermal_terms_by_ωB97M-V_kJ_per_mol": -102.6, "centre": "Si6", "centre's_charge": 2.04, "centre's_neighbours": [{"atoms": "Si6–O5", "group": "O(Hf), which leaves", "length_ang": 1.584, "bond_order": 0.86, "charge": -0.97, "hydrogen_bonds_accepted": 0}, {"atoms": "Si6–F7", "group": "F", "length_ang": 1.644, "bond_order": 0.58, "charge": -0.62, "hydrogen_bonds_accepted": 0, "angle_from_the_leaving_atom": 102}, {"atoms": "Si6–F8", "group": "F", "length_ang": 1.611, "bond_order": 0.62, "charge": -0.59, "hydrogen_bonds_accepted": 0, "angle_from_the_leaving_atom": 119}, {"atoms": "Si6–F9", "group": "F", "length_ang": 1.613, "bond_order": 0.61, "charge": -0.59, "hydrogen_bonds_accepted": 0, "angle_from_the_leaving_atom": 121}, {"atoms": "Si6–O12", "group": "OH₂", "length_ang": 2.246, "bond_order": 0.23, "charge": -0.75, "hydrogen_bonds_accepted": 0, "angle_from_the_leaving_atom": 87}]}, {"point": "intermediate 4", "what": "an adduct", "molecules": "HfSiH₉O₇F₃ + F⁻", "free_energy_at_25_C_kJ_per_mol": {"ωB97M-V": -48.1, "PBE0-D3(BJ)": -31.5, "r²SCAN-D4": -49.3, "LC-ωPBE-D3(BJ)": -43.1, "ωB97M-V in C-PCM": -79.0}, "energy_without_thermal_terms_by_ωB97M-V_kJ_per_mol": -143.3, "centre": "Si6", "centre's_charge": 1.97, "centre's_neighbours": [{"atoms": "Si6–O5", "group": "O(Hf), which leaves", "length_ang": 1.634, "bond_order": 0.75, "charge": -0.96, "hydrogen_bonds_accepted": 0}, {"atoms": "Si6–F7", "group": "F", "length_ang": 1.711, "bond_order": 0.5, "charge": -0.66, "hydrogen_bonds_accepted": 0, "angle_from_the_leaving_atom": 95}, {"atoms": "Si6–F8", "group": "F", "length_ang": 1.645, "bond_order": 0.59, "charge": -0.6, "hydrogen_bonds_accepted": 0, "angle_from_the_leaving_atom": 119}, {"atoms": "Si6–F9", "group": "F", "length_ang": 1.758, "bond_order": 0.44, "charge": -0.63, "hydrogen_bonds_accepted": 1, "angle_from_the_leaving_atom": 92}, {"atoms": "Si6–O12", "group": "OH", "length_ang": 1.685, "bond_order": 0.67, "charge": -0.91, "hydrogen_bonds_accepted": 1, "angle_from_the_leaving_atom": 118}]}, {"point": "saddle 6", "what": "Between the two ends of its descents, H20 moves from F10 to O5.", "unstable_mode_per_cm": "68i", "that_mode_mostly_changes": ["O5–H20", "F10–H20"], "free_energy_at_25_C_kJ_per_mol": {"ωB97M-V": -31.5, "PBE0-D3(BJ)": -13.6, "r²SCAN-D4": -33.1, "LC-ωPBE-D3(BJ)": -24.8, "ωB97M-V in C-PCM": -59.5}, "energy_without_thermal_terms_by_ωB97M-V_kJ_per_mol": -118.4, "centre": "Si6", "centre's_charge": 1.98, "centre's_neighbours": [{"atoms": "Si6–O5", "group": "O(Hf), which leaves", "length_ang": 1.655, "bond_order": 0.69, "charge": -0.94, "hydrogen_bonds_accepted": 1}, {"atoms": "Si6–F7", "group": "F", "length_ang": 1.644, "bond_order": 0.59, "charge": -0.6, "hydrogen_bonds_accepted": 0, "angle_from_the_leaving_atom": 118}, {"atoms": "Si6–F8", "group": "F", "length_ang": 1.71, "bond_order": 0.51, "charge": -0.66, "hydrogen_bonds_accepted": 0, "angle_from_the_leaving_atom": 93}, {"atoms": "Si6–F9", "group": "F", "length_ang": 1.744, "bond_order": 0.45, "charge": -0.62, "hydrogen_bonds_accepted": 1, "angle_from_the_leaving_atom": 92}, {"atoms": "Si6–O12", "group": "OH", "length_ang": 1.673, "bond_order": 0.7, "charge": -0.91, "hydrogen_bonds_accepted": 1, "angle_from_the_leaving_atom": 120}], "other_changing_bonds": [{"atoms": "O5–H20", "length_ang": 1.27, "bond_order": 0.35}, {"atoms": "F10–H20", "length_ang": 1.093, "bond_order": 0.46}]}, {"point": "intermediate 5", "what": "an adduct", "molecules": "HfSiH₉O₇F₃ + F⁻", "free_energy_at_25_C_kJ_per_mol": {"ωB97M-V": -35.5, "PBE0-D3(BJ)": -19.2, "r²SCAN-D4": -36.8, "LC-ωPBE-D3(BJ)": -31.3, "ωB97M-V in C-PCM": -61.8}, "energy_without_thermal_terms_by_ωB97M-V_kJ_per_mol": -126.1, "centre": "Si6", "centre's_charge": 2.01, "centre's_neighbours": [{"atoms": "Si6–O5", "group": "OH(Hf), which leaves", "length_ang": 1.704, "bond_order": 0.61, "charge": -0.83, "hydrogen_bonds_accepted": 0}, {"atoms": "Si6–F7", "group": "F", "length_ang": 1.637, "bond_order": 0.6, "charge": -0.6, "hydrogen_bonds_accepted": 0, "angle_from_the_leaving_atom": 117}, {"atoms": "Si6–F8", "group": "F", "length_ang": 1.716, "bond_order": 0.48, "charge": -0.62, "hydrogen_bonds_accepted": 1, "angle_from_the_leaving_atom": 89}, {"atoms": "Si6–F9", "group": "F", "length_ang": 1.69, "bond_order": 0.51, "charge": -0.65, "hydrogen_bonds_accepted": 0, "angle_from_the_leaving_atom": 90}, {"atoms": "Si6–O12", "group": "OH", "length_ang": 1.657, "bond_order": 0.73, "charge": -0.92, "hydrogen_bonds_accepted": 0, "angle_from_the_leaving_atom": 123}]}, {"point": "saddle 7", "what": "Between the two ends of its descents, Si6–F10 forms.", "unstable_mode_per_cm": "53i", "that_mode_mostly_changes": ["Si6–F10"], "free_energy_at_25_C_kJ_per_mol": {"ωB97M-V": -15.5, "PBE0-D3(BJ)": 2.5, "r²SCAN-D4": -16.6, "LC-ωPBE-D3(BJ)": -9.6, "ωB97M-V in C-PCM": -51.0}, "energy_without_thermal_terms_by_ωB97M-V_kJ_per_mol": -96.2, "centre": "Si6", "centre's_charge": 2.01, "centre's_neighbours": [{"atoms": "Si6–O5", "group": "OH(Hf), which leaves", "length_ang": 1.759, "bond_order": 0.54, "charge": -0.84, "hydrogen_bonds_accepted": 0}, {"atoms": "Si6–F7", "group": "F", "length_ang": 1.634, "bond_order": 0.58, "charge": -0.61, "hydrogen_bonds_accepted": 0, "angle_from_the_leaving_atom": 97}, {"atoms": "Si6–F8", "group": "F", "length_ang": 1.658, "bond_order": 0.57, "charge": -0.61, "hydrogen_bonds_accepted": 0, "angle_from_the_leaving_atom": 88}, {"atoms": "Si6–F9", "group": "F", "length_ang": 1.685, "bond_order": 0.54, "charge": -0.63, "hydrogen_bonds_accepted": 0, "angle_from_the_leaving_atom": 167}, {"atoms": "Si6–F10", "group": "FH", "length_ang": 3.022, "bond_order": 0.04, "charge": -0.64, "hydrogen_bonds_accepted": 0, "angle_from_the_leaving_atom": 81}, {"atoms": "Si6–O12", "group": "OH", "length_ang": 1.685, "bond_order": 0.66, "charge": -0.87, "hydrogen_bonds_accepted": 1, "angle_from_the_leaving_atom": 88}]}, "intermediate 3", "saddle 4", "the products' complex"], "barrier_at_25_C_kJ_per_mol": {"ωB97M-V": 46.0, "PBE0-D3(BJ)": 41.2, "r²SCAN-D4": 43.0, "LC-ωPBE-D3(BJ)": 41.6, "ωB97M-V in C-PCM": 44.2}}, "net_reaction": {"about": "That bond's reaction with the neutral reagent, between separate molecules in the continuum with no explicit water, each at 1 mol/L but for water, which is pure. Against eight measured equilibria, ωB97M-V's net reactions are 28 kJ/mol (109%) too favourable for the four in which HF replaces a borate's OH, and 6 (47%) off on average for the rest. Against the NBS tables (Wagman et al., J. Phys. Chem. Ref. Data 11, Suppl. 2, 1982), ωB97M-V in SMD hydrates a lone HF 14 kJ/mol (43%) too weakly, and a water 4 kJ/mol (16%) too strongly, which by itself makes the side with HF too high.", "smiles": "F + [OH][Hf]([OH])([OH])[O][Si](F)(F)F >> F[Si](F)(F)F + [OH][Hf]([OH])([OH])[OH]", "free_energy_at_25_C_kJ_per_mol": {"ωB97M-V": 16.9, "PBE0-D3(BJ)": 17.5, "r²SCAN-D4": 11.5, "LC-ωPBE-D3(BJ)": 21.0, "CCSD(T)": 15.3, "ωB97M-V in C-PCM": 15.6}, "energy_without_thermal_terms_by_ωB97M-V_kJ_per_mol": 28.8}, "starts_in_the_search": 9789, "series": ["SiF₃ bound to a metal through O, in which what changes is the group that leaves", "SiF₃–OHf(OH)₃ with each etchant"], "structures_ang": {"the separate cluster": ["O 0.422 1.470 -1.947", "Hf 0.910 0.446 -0.334", "O 1.744 1.639 0.995", "O 2.151 -1.010 -0.812", "O -0.768 -0.358 0.479", "Si -2.120 -1.032 0.880", "F -2.247 -2.543 0.387", "F -3.399 -0.286 0.289", "F -2.351 -1.082 2.456", "H 0.527 2.418 -2.110", "H 2.620 1.568 1.400", "H 2.510 -1.230 -1.683"], "the reactants' complex": ["O -1.839 0.556 -0.064", "Hf -0.440 -0.737 1.241", "O -1.901 -2.141 1.158", "O -1.168 0.246 2.861", "O 0.424 -1.124 -0.635", "Si 1.501 -1.302 -1.743", "F 1.205 -0.518 -3.104", "F 2.986 -0.886 -1.324", "F 1.656 -2.825 -2.219", "F 1.551 1.970 -1.094", "O 0.918 -1.907 2.179", "O -0.777 1.839 -2.099", "O 0.943 1.038 1.071", "H -2.413 1.182 0.403", "H -2.751 -1.992 0.722", "H -0.908 1.119 3.181", "H 1.007 -1.956 3.140", "H -1.463 1.045 -0.862", "H 0.173 1.910 -1.768", "H -0.736 1.263 -2.877", "H 1.222 1.447 0.148", "H 0.810 1.774 1.686"], "saddle 1": ["O 0.641 2.750 -1.329", "Hf -0.497 1.470 -0.248", "O -0.870 2.738 1.288", "O -0.265 -0.249 -1.731", "O 1.135 0.455 0.556", "Si 2.405 -0.460 0.702", "F 3.398 -0.651 -0.545", "F 3.425 0.399 1.651", "F 2.343 -1.778 1.618", "F 1.204 -1.943 -0.653", "O -2.218 1.811 -1.277", "O -0.736 -2.588 0.921", "O -1.647 -0.105 0.992", "H 1.589 2.853 -1.171", "H -1.332 2.474 2.095", "H 0.323 -0.997 -1.362", "H -2.589 1.277 -1.990", "H -1.055 -0.654 -2.116", "H -1.334 -3.187 0.450", "H 0.033 -2.435 0.301", "H -2.609 -0.113 0.872", "H -1.347 -1.065 0.974"], "intermediate 1": ["O -2.329 -0.678 0.215", "Hf -0.464 -1.067 -0.538", "O -0.228 -3.010 -0.021", "O 0.345 -0.661 1.647", "O -0.008 0.908 -0.683", "Si 0.942 2.185 -0.424", "F 1.912 2.309 0.894", "F 2.295 1.462 -1.257", "F -0.267 3.048 0.451", "F 1.008 3.421 -1.496", "O -0.934 -1.444 -2.466", "O -1.592 1.204 2.127", "O 1.829 -1.155 -0.948", "H -2.915 -1.389 0.510", "H 0.422 -3.464 0.529", "H 0.294 -1.425 2.242", "H -1.173 -0.751 -3.097", "H -1.213 1.922 1.581", "H -2.035 0.611 1.473", "H -0.246 0.034 2.039", "H 2.184 -1.797 -1.582", "H 2.175 -0.266 -1.196"], "saddle 2": ["O 1.475 0.880 1.687", "Hf 0.323 -0.691 1.098", "O 1.817 -1.938 0.566", "O -1.479 0.795 1.347", "O 0.167 0.271 -0.892", "Si 0.406 1.738 -1.583", "F 1.055 1.079 -3.005", "F -0.247 2.578 -0.211", "F -0.781 2.432 -2.480", "F 1.794 2.576 -1.353", "O -0.084 -1.379 2.965", "O -0.809 -1.572 -2.097", "O -1.161 -2.023 0.275", "H 1.283 1.811 1.510", "H 2.550 -1.684 -0.011", "H -1.226 1.607 0.851", "H 0.139 -0.890 3.769", "H -1.657 1.077 2.259", "H -1.064 -1.932 -1.098", "H -0.263 -0.648 -1.669", "H -0.151 -2.180 -2.472", "H -2.085 -1.911 0.543"], "intermediate 2": ["O 0.307 -1.500 1.883", "Hf 1.038 0.211 1.064", "O 1.601 1.529 -0.371", "O 2.120 -1.280 -0.399", "O -0.766 -0.258 -0.548", "Si -1.064 -0.330 -2.188", "F -0.922 0.992 -3.136", "F 0.586 -0.671 -2.478", "F -2.702 -0.002 -1.961", "F -1.446 -1.739 -2.920", "O 2.640 0.361 2.268", "O -2.647 0.339 1.273", "O -0.302 1.417 2.047", "H -0.120 -2.255 1.459", "H 1.617 1.463 -1.334", "H 2.035 -2.213 -0.146", "H 3.358 0.997 2.139", "H 1.688 -1.199 -1.279", "H -1.889 0.841 1.678", "H -1.583 -0.099 0.002", "H -3.283 1.015 0.995", "H -0.265 2.380 1.950"], "saddle 3": ["O 2.645 -0.611 1.082", "Hf 0.633 -0.920 1.194", "O 0.522 -2.695 0.243", "O 0.625 1.358 1.675", "O 0.550 -0.007 -1.026", "Si -0.104 1.222 -2.011", "F 0.139 0.243 -3.352", "F 1.077 2.279 -2.386", "F -1.471 1.800 -2.710", "F -0.553 2.039 -0.598", "O 0.733 -1.577 3.103", "O -2.307 -0.643 -1.348", "O -1.396 -0.518 1.207", "H -2.024 -0.602 -0.396", "H 0.121 -2.848 -0.623", "H 0.176 1.822 0.933", "H -0.069 -1.800 3.597", "H 1.504 1.763 1.751", "H -3.091 -0.077 -1.399", "H 0.923 -0.714 -1.577", "H 3.155 0.208 1.050", "H -1.790 0.278 1.589"], "intermediate 3": ["O 1.636 -0.326 1.280", "Hf 0.096 1.351 0.878", "O 1.620 2.568 1.372", "O 0.878 1.121 -1.223", "O -0.969 -0.473 0.227", "Si -0.861 -1.941 -0.892", "F -2.475 -1.688 -1.374", "F -0.749 -3.337 -1.848", "F 0.784 -2.151 -0.386", "F -1.384 -2.878 0.432", "O -0.759 1.148 2.685", "O -0.264 -0.908 -2.187", "O -1.191 2.723 0.156", "H 1.443 -1.102 0.693", "H 2.507 2.312 1.658", "H 0.456 0.308 -1.702", "H -1.445 0.537 2.983", "H 1.840 1.042 -1.321", "H -0.980 -0.624 -2.772", "H -1.633 -0.677 0.903", "H 2.575 -0.112 1.167", "H -1.125 3.107 -0.729"], "saddle 4": ["O 1.654 -0.354 0.596", "Hf -0.339 -1.423 1.011", "O 0.404 -3.277 0.673", "O -1.114 0.761 1.415", "O -0.536 -0.792 -0.943", "Si 0.136 1.810 -2.058", "F -0.075 2.361 -0.462", "F -1.494 1.572 -2.125", "F 0.363 3.310 -2.662", "F 0.277 1.027 -3.541", "O 0.323 -1.303 2.946", "O 1.625 1.188 -1.562", "O -2.248 -2.008 1.358", "H 2.115 0.086 1.326", "H 0.345 -3.712 -0.189", "H -0.764 1.416 0.768", "H 0.896 -0.646 3.360", "H -0.925 1.118 2.297", "H 2.077 0.682 -2.253", "H -1.424 -0.681 -1.307", "H 1.677 0.264 -0.190", "H -2.975 -1.397 1.541"], "the products' complex": ["O -0.751 1.218 0.976", "Hf 0.907 -0.293 1.619", "O 1.654 0.266 -0.251", "O -0.199 -1.766 0.178", "O -0.518 -0.945 2.917", "Si -1.178 0.451 -2.765", "F -1.580 -0.738 -3.889", "F -0.861 1.736 -1.645", "F -2.661 0.303 -2.082", "F -1.012 1.540 -3.974", "O 1.722 1.197 2.713", "O 0.093 -0.437 -2.208", "O 2.291 -1.685 2.088", "H -0.822 1.445 0.019", "H 2.142 1.099 -0.312", "H -0.243 -1.490 -0.768", "H 1.333 2.079 2.790", "H -1.096 -2.031 0.434", "H 0.715 -0.022 -1.532", "H -1.429 -1.221 2.759", "H -1.653 1.066 1.296", "H 3.144 -1.773 1.641"], "saddle 5": ["O -0.385 0.032 -1.801", "Hf 0.253 0.908 0.254", "O -1.266 2.489 -0.376", "O 1.560 2.007 -0.818", "O 1.433 -0.757 0.441", "Si 1.687 -2.270 0.838", "F 3.309 -2.297 1.101", "F 1.278 -2.782 2.309", "F 1.700 -3.424 -0.289", "F -1.812 1.872 -2.706", "O 0.524 1.739 2.066", "O -0.516 -2.607 0.554", "O -1.430 -0.186 0.878", "H -0.989 0.700 -2.283", "H -1.564 2.330 -1.353", "H 1.573 2.617 -1.565", "H 1.119 2.479 2.245", "H -2.075 2.483 0.159", "H -0.883 -0.798 -1.737", "H -0.973 -1.719 0.712", "H -0.716 -2.834 -0.367", "H -1.827 0.015 1.737"], "intermediate 4": ["O 1.718 1.970 -1.072", "Hf 0.582 0.323 -1.060", "O -0.506 -1.700 -0.821", "O 0.865 0.069 1.189", "O -1.218 1.017 -0.523", "Si -2.303 0.965 0.698", "F -2.226 2.641 1.032", "F -3.903 1.150 0.365", "F -2.567 -0.761 0.492", "F 2.519 -1.808 1.382", "O 0.417 0.178 -3.048", "O -1.730 0.595 2.239", "O 2.273 -1.131 -0.942", "H 1.942 2.537 -0.322", "H -0.041 -2.444 -0.407", "H 1.477 -0.694 1.453", "H -0.065 -0.475 -3.572", "H 0.071 0.075 1.764", "H -1.556 1.383 2.775", "H -1.335 -1.548 -0.301", "H 3.110 -0.853 -1.343", "H 2.476 -1.488 0.023"], "saddle 6": ["O -1.617 -0.513 2.222", "Hf -1.288 0.266 0.398", "O -1.754 -1.277 -0.793", "O -0.333 2.090 1.466", "O 0.799 -0.304 0.271", "Si 1.627 -1.314 -0.746", "F 3.189 -0.936 -1.093", "F 2.196 -2.299 0.531", "F 1.179 -0.375 -2.146", "F 1.994 0.867 1.935", "O -2.980 1.341 0.256", "O 0.832 -2.605 -1.453", "O -0.638 1.425 -1.519", "H -1.318 -1.387 2.508", "H -1.109 -1.922 -1.129", "H 0.588 1.903 1.768", "H -3.248 2.017 -0.380", "H -0.297 2.925 0.973", "H 0.114 0.916 -1.907", "H 1.485 0.271 1.173", "H 0.901 -3.423 -0.939", "H -0.322 2.334 -1.397"], "intermediate 5": ["O -1.716 0.960 -1.397", "Hf -1.220 -0.715 -0.421", "O -3.062 -1.435 -0.121", "O -0.365 -2.163 1.076", "O 1.018 0.006 -0.454", "Si 1.938 1.440 -0.449", "F 2.919 1.681 0.838", "F 0.666 2.207 0.412", "F 3.183 0.630 -1.256", "F -0.322 -0.991 3.224", "O -0.650 -1.905 -1.931", "O 1.865 2.565 -1.663", "O -1.163 0.550 1.450", "H -1.535 1.882 -1.173", "H -3.275 -2.322 0.199", "H 0.478 -2.587 0.853", "H 0.174 -1.884 -2.436", "H -0.280 -1.773 2.035", "H 1.191 3.248 -1.536", "H 1.532 -0.731 -0.823", "H -0.550 1.302 1.309", "H -0.825 0.036 2.266"], "saddle 7": ["O 2.510 -0.054 1.482", "Hf 0.636 -0.778 1.251", "O 1.229 -2.603 0.630", "O -0.403 1.073 1.524", "O 0.803 0.091 -0.879", "Si -0.031 0.822 -2.245", "F 0.554 -0.178 -3.397", "F 1.091 2.042 -2.197", "F -0.938 1.784 -3.290", "F -0.926 2.727 -0.077", "O 0.175 -1.334 3.134", "O -1.456 0.161 -1.635", "O -1.426 -1.387 0.429", "H 2.707 0.868 1.698", "H 0.862 -3.264 0.031", "H -0.992 1.163 2.287", "H -0.109 -0.724 3.828", "H -0.692 1.971 0.659", "H -2.264 0.454 -2.079", "H 1.745 0.326 -0.913", "H -1.583 -0.841 -0.401", "H -1.493 -2.318 0.163"]}, "run_times": ["search by a learned potential (OrbMol-v2) plus a model of solvation, 6 runs (10 to 22 atoms): 97 to 2,191 s each on 16 vCPUs (AMD EPYC, Intel Xeon).", "convergence of saddles, with the descents to their ends, by B3LYP-D4 in C-PCM water, in PySCF, 8 runs (22 atoms): 503 to 1,688 s each on 8 vCPUs (AMD EPYC, Intel Xeon).", "relaxation of the lowest candidates by B3LYP-D4 in C-PCM water, in PySCF, 8 runs (12 to 22 atoms): 427 to 718 s each on 8 vCPUs (AMD EPYC, Intel Xeon).", "vibrations by B3LYP-D4 in C-PCM water, in PySCF, 15 runs (12 to 22 atoms): 184 to 1,367 s each on 16 vCPUs (AMD EPYC, Intel Xeon).", "def2-TZVPD single points in PySCF, in four functionals in SMD water, and in ωB97M-V also in C-PCM and a vacuum, 19 runs (2 to 22 atoms): 11 to 1,470 s each on 4 vCPUs (AMD EPYC, Intel Xeon).", "relaxation of the lowest candidates by B3LYP-D4 in C-PCM water, in PySCF, 4 runs (2 to 10 atoms): 12 to 189 s each on 4 vCPUs (AMD EPYC, Intel Xeon).", "vibrations by B3LYP-D4 in C-PCM water, in PySCF, 4 runs (2 to 10 atoms): 7 to 174 s each on 4 vCPUs (AMD EPYC, Intel Xeon).", "search by a learned potential (OrbMol-v2) plus a model of solvation, 3 runs (2 to 9 atoms): 11 to 290 s each on 4 vCPUs (AMD EPYC, Intel Xeon)."]}